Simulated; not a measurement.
{"formula": "Ta2NbRh9", "space_group": "P4/mmm", "property": "plasma frequency and Fermi velocity", "method": {"name": "r²SCAN", "program": "Our DFT code and BoltzTraP2 26.3.1", "known_error": "In our tests on 28 metals, its plasma frequencies missed the measured ones by 13% in the median and were mostly too high, most of all in the magnets Fe and FeSn, at 1.7 and 2.6 times the measured."}, "notes": ["BoltzTraP2 interpolated the bands from 5066 irreducible k-points. The sums over the Fermi surface are at 300 K, without spin–orbit coupling. The plasma frequency is Drude's, unscreened. All electrons are taken to have one mean free path λ, which isn't calculated. Correlations that make electrons heavier are left out."], "values": {"plasma_frequency_eV": 5.42, "rms_fermi_velocity_1e5_m_per_s": 5.83, "resistivity_times_mean_free_path_1e-16_ohm_m2": 10.3, "lowest_plasma_frequency_eV": 5.25, "highest_plasma_frequency_eV": 5.51, "resistivity_times_mean_free_path_along_best_axis_1e-16_ohm_m2": 9.91, "resistivity_times_mean_free_path_along_worst_axis_1e-16_ohm_m2": 11.2}, "structure": {"cell": {"a": 3.865, "c": 11.591}, "sites": [["Ta", "2g", 0, 0, 0.3334], ["Nb", "1a", 0, 0, 0], ["Rh", "1c", 0.5, 0.5, 0], ["Rh", "2e", 0, 0.5, 0.5], ["Rh", "2h", 0.5, 0.5, 0.3335], ["Rh", "4i", 0, 0.5, 0.167]], "relaxed_in": "r²SCAN", "starting_structure": "a calculated one from the Alexandria database"}, "ground_state": {"method": "r²SCAN", "program": "our DFT code", "energy_above_hull_meV_per_atom": 2, "magnetic_order": "none"}, "repeats": [{"of": "a sum over the Fermi surface", "report": ["Fermi surface at 300 K, on the structure that our DFT code relaxed, by BoltzTraP2 on VASP's bands in r²SCAN without spin–orbit coupling.", "The plasma frequency is 5.54 eV in the ab plane and 5.34 along c, with a root mean square of 5.47. The root-mean-square velocity is 5.89 × 10⁵ m/s. On its own k-mesh and at 300 K, this sum has 0.48 states per eV and atom at the Fermi level.", "With one mean free path for all electrons, the resistivity times that path is 9.89 × 10⁻¹⁶ Ω m² in the ab plane and 10.9 along c, with a harmonic mean of 10.2.", "Each run chooses its own uniform k-mesh, which here has 194,392 points, so part of any difference from another run may be the mesh's."], "run_times": {"this_calculation": ["BoltzTraP2, band interpolation and Boltzmann transport, 5 runs (12 atoms, 12 bands): from 4 s (56 irreducible k-points) to 28 s (1,836 irreducible k-points) on 4 vCPUs, summing to 61 s.", "BoltzTraP2, band interpolation and Boltzmann transport, 2 runs (12 atoms, 12 bands): 2.0 min (5,066 irreducible k-points) and 16 min (13,536 irreducible k-points) on 32 vCPUs."]}}], "notes_on_the_results": {"notes": ["The plasma frequency is 5.51 eV in the ab plane and 5.25 along c, with a root mean square of 5.42. On their own k-mesh, these sums have 0.48 states per eV and atom at the Fermi level.", "The resistivity times λ is 9.91 × 10⁻¹⁶ Ω m² in the ab plane and 11.2 along c, with a harmonic mean of 10.3."]}, "run_times": {"this_property": ["Our DFT code, r²SCAN single point with band energies (12 atoms, 256 k-points, bands at 56 k-points): 26 s on 4 vCPUs (AMD EPYC).", "Our DFT code, r²SCAN single point with band energies, 17 runs (12 atoms, 256 k-points): from 10 s (bands at 126 k-points) to 29 s (bands at 320 k-points) on 16 vCPUs (AMD EPYC), summing to 6.1 min.", "BoltzTraP2, band interpolation and Boltzmann transport, 5 runs (12 atoms): from 6 s (11 bands, 56 irreducible k-points) to 28 s (12 bands, 1,836 irreducible k-points) on 4 vCPUs (AMD EPYC), summing to 64 s.", "BoltzTraP2, band interpolation and Boltzmann transport (12 atoms, 12 bands, 5,066 irreducible k-points): 2.8 min on 32 vCPUs (AMD EPYC).", "Together these used 3.2 vCPU-hours."]}}